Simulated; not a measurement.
{"formula": "Sc4Ru7Ge6", "space_group": "Im-3m", "property": "vacancy", "of": {"defect": "Ge vacancy", "charge": 0}, "method": {"name": "r²SCAN supercell, relaxed in a fixed cell", "program": "dft", "known_error": "In 25 pure metals the vacancy's energy was 0.3 eV from the measured one on average and up to 1.1 eV off; no alloy or metallic compound was checked, and of magnetic compounds only two oxides, whose O vacancies were 0.3 and 0.9 eV too high."}, "notes": ["It is in a supercell of 68 atoms that repeats every 11.5 Å.", "In the compound the chemical potential of Ge is at most its element's, and wherever it is lower, the vacancy costs less by as much."], "caution": "Some of these results are doubtful; see the notes after them.", "structure": {"cell": {"a": 8.11}, "sites": [["Sc", "8c", 0.25, 0.25, 0.25], ["Ru", "2a", 0, 0, 0], ["Ru", "12d", 0.25, 0, 0.5], ["Ge", "12e", 0.3104, 0, 0]], "relaxed_in": "r²SCAN", "starting_structure": "a calculated one from the Materials Project"}, "values": {"formation_energy_with_its_atom_put_in_its_element_eV": 2.97, "the_same_with_no_atom_moved_eV": 3.22, "element_as": "Ge (space group Fd-3m)", "change_of_net_moment_muB": null}, "ground_state": {"method": "r²SCAN", "program": "dft", "energy_above_hull_meV_per_atom": 12, "magnetic_order": "none"}, "notes_on_the_results": {"notes": ["Relaxing moves the nearest atoms: 5 Ru by between 0.11 Å inwards and 0.15 Å outwards; 4 Sc by under 0.01 Å.", "A learned potential (PET-OMat) gave DFT its first guess, and found no other low minimum by pushing the atoms around this vacancy.", "It came out with a moment of 1.7 μB, which isn't settled, since r²SCAN gives false moments to some non-magnetic metals."]}, "run_times": {"this_property": ["The learned potential PET-OMat, relaxations of a supercell with a vacancy (67 atoms, 1 defect position): 26 s on 16 vCPUs (AMD EPYC).", "r²SCAN relaxation in a fixed cell, 3 runs (16 k-points): from 36 s (68 atoms, 4 steps) to 82 s (67 atoms, 7 steps) on 16 vCPUs (Intel Xeon), summing to 3.1 min.", "r²SCAN single point, 5 runs (67 atoms, spin-polarised): from 29 s (16 k-points) to 8.3 min (5×5×5 k-mesh) on 16 vCPUs, summing to 13 min.", "r²SCAN single point, 2 runs (17 atoms): 9 s (4×4×4 k-mesh) and 47 s (500 k-points) on 4 vCPUs (Intel Xeon).", "Together these used 4.4 vCPU-hours.", "Its runs, timed or not, include those on the perfect crystal, but not any shared ones behind its element's energy."]}}